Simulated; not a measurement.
{"formula": "BiGa2Al(BO3)4", "space_group": "C2", "property": "electronic permittivity and Born charges", "method": {"name": "HSE06 perturbation theory, with the ions held, on the structure from r²SCAN", "program": "dft", "known_error": "In our tests of HSE06 on 19 crystals without moments, the electronic permittivity was typically 2% from the measured one, and at worst 35% too low."}, "notes": ["The indices and the reflectance, at normal incidence, hold well below the gap and above the vibrations, and the polarisability is by Clausius and Mossotti's relation. A single permittivity is a mean over directions, and the single index and the reflectance follow from the mean electronic permittivity. The principal indices are listed lowest first, and the birefringence is their spread.", "Tensors have x along a and y in the plane of a and b, and a Born tensor is that of the atom at its site's listed position, with a row for each direction of the field. An element's sites are numbered in the structure's order.", "The structure's stability wasn't tested in HSE06.", "The values leave out spin–orbit coupling.", "The remaining notes are on the crystal's structure and ground state.", "With spin–orbit coupling a gap in r²SCAN is usually too narrow, so it needn't be nearer the real one than the gap without."], "structure": {"cell": {"a": 7.351, "b": 9.45, "c": 6.007, "beta": 113.42}, "sites": [["Bi", "2a", 0, -0.0005, 0], ["Ga", "4c", 0.2248, 0.2219, 0.5557], ["Al", "2a", 0, 0.554, 0], ["B", "2b", 0, 0.4998, 0.5], ["B", "2b", 0, 0.9442, 0.5], ["B", "4c", 0.222, 0.2776, 0.0556], ["O", "2b", 0, 0.0896, 0.5], ["O", "2b", 0, 0.3535, 0.5], ["O", "4c", 0.0672, 0.5717, 0.3461], ["O", "4c", 0.0919, 0.8763, 0.3731], ["O", "4c", 0.1719, 0.2013, 0.2169], ["O", "4c", 0.1975, 0.421, 0.0286], ["O", "4c", 0.1999, 0.7031, 0.0842]], "relaxed_in": "r²SCAN", "starting_structure": "a calculated one from the Materials Project"}, "values": {"electronic_permittivity": 3.51, "refractive_index": 1.87, "principal_refractive_indices": [1.813, 1.902, 1.907], "birefringence": 0.094, "reflectance_below_the_gap": 0.093, "electronic_polarisability_Å3_per_formula_unit": 20.8, "electronic_permittivity_tensor": [[3.47, 0, -0.16], [0, 3.64, 0], [-0.16, 0, 3.44]], "born_charges_e": [{"site": "Bi", "mean": 4.6, "tensor": [[4.5, 0, 0.1], [0, 4.64, 0], [0.07, 0, 4.67]]}, {"site": "Ga", "mean": 3.5, "tensor": [[3.41, 0.01, 0.03], [0.05, 3.51, 0.23], [0.07, 0.18, 3.58]]}, {"site": "Al", "mean": 3.33, "tensor": [[3.57, 0, 0.06], [0, 3.22, 0], [-0.04, 0, 3.21]]}, {"site": "B1", "mean": 2.34, "tensor": [[2.03, 0, -1.07], [0, 3.08, 0], [-0.88, 0, 1.9]]}, {"site": "B2", "mean": 2.25, "tensor": [[2.26, 0, -1.08], [0, 2.44, 0], [-1.48, 0, 2.06]]}, {"site": "B3", "mean": 2.24, "tensor": [[1.92, 0.54, -0.93], [0.17, 3.1, -0.51], [-0.77, -0.13, 1.69]]}, {"site": "O1", "mean": -1.93, "tensor": [[-1.71, 0, 0.12], [0, -2.62, 0], [0.16, 0, -1.45]]}, {"site": "O2", "mean": -1.93, "tensor": [[-1.71, 0, -0.11], [0, -2.88, 0], [-0.04, 0, -1.19]]}, {"site": "O3", "mean": -1.89, "tensor": [[-1.91, -0.58, 0.51], [-0.64, -1.79, 0.23], [0.43, 0.24, -1.98]]}, {"site": "O4", "mean": -2.11, "tensor": [[-1.9, 0.56, 0.47], [0.58, -1.9, 0.38], [0.62, 0.29, -2.53]]}, {"site": "O5", "mean": -2.11, "tensor": [[-1.65, -0.77, 0.4], [-0.75, -2.33, -0.11], [0.23, -0.21, -2.35]]}, {"site": "O6", "mean": -2.06, "tensor": [[-2.47, -0.33, 0.05], [-0.09, -2.61, 0.22], [0.04, 0.1, -1.09]]}, {"site": "O7", "mean": -1.9, "tensor": [[-1.86, -0.26, 0.46], [-0.28, -1.91, 0.16], [0.48, 0.22, -1.93]]}]}, "ground_state": {"method": "r²SCAN", "program": "dft", "energy_above_hull_meV_per_atom": 8, "magnetic_order": "none"}, "notes_on_the_results": {"notes": ["The remaining notes are on the crystal's structure and ground state.", "Without spin–orbit coupling, a wide gap in r²SCAN of an oxide of Bi is typically within about 10% of the measured edge of absorption."]}, "run_times": {"this_property": ["HSE06 single point (20 atoms, 16 k-points): 18 s on 16 vCPUs (Intel Xeon).", "HSE06 DFPT permittivity and Born charges with their ground state (20 atoms, 16 k-points, further k-points of its own for the field's response): 47 s on 16 vCPUs (AMD EPYC).", "Together these used 17 vCPU-minutes."]}}